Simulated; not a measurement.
{"formula": "AgZn2Ga", "space_group": "R3m", "property": "plasma frequency and Fermi velocity", "method": {"name": "r²SCAN", "program": "The DFT code and BoltzTraP2 26.3.1", "known_error": "In our tests on 28 metals, its plasma frequencies missed the measured ones by 13% in the median and were mostly too high, most of all in the magnets Fe and FeSn, at 1.7 and 2.6 times the measured."}, "notes": ["BoltzTraP2 interpolated the bands from 6860 irreducible k-points. The sums over the Fermi surface are at 300 K, without spin–orbit coupling. The plasma frequency is Drude's, unscreened. All electrons are taken to have one mean free path λ, which isn't calculated. Correlations that make electrons heavier are left out."], "structure": {"cell": {"a": 2.919, "c": 25.741}, "sites": [["Ag", "3a", 0, 0, 0], ["Zn", "3a", 0, 0, 0.25], ["Zn", "3a", 0, 0, 0.4174], ["Ga", "3a", 0, 0, 0.8337]], "relaxed_in": "r²SCAN", "starting_structure": "a calculated one from the Alexandria database"}, "values": {"plasma_frequency_eV": 8.6, "rms_fermi_velocity_1e5_m_per_s": 12.8, "resistivity_times_mean_free_path_1e-16_ohm_m2": 8.91, "lowest_plasma_frequency_eV": 8.08, "highest_plasma_frequency_eV": 8.85, "resistivity_times_mean_free_path_along_best_axis_1e-16_ohm_m2": 8.35, "resistivity_times_mean_free_path_along_worst_axis_1e-16_ohm_m2": 10.3}, "ground_state": {"method": "r²SCAN", "program": "dft", "energy_above_hull_meV_per_atom": 67, "magnetic_order": "none"}, "notes_on_the_results": {"notes": ["The plasma frequency is 8.85 eV in the ab plane and 8.08 along c, with a root mean square of 8.60. On their own k-mesh, these sums have 0.27 states per eV and atom at the Fermi level.", "The resistivity times λ is 8.35 × 10⁻¹⁶ Ω m² in the ab plane and 10.3 along c, with a harmonic mean of 8.91."]}, "run_times": {"this_property": ["r²SCAN single point with band energies, 6 runs (4 atoms, 784 k-points): from 14 s (bands at 130 k-points) to 25 s (bands at 320 k-points) on 4 vCPUs (AMD EPYC), summing to 2.1 min.", "r²SCAN single point with band energies, 7 runs (4 atoms, 784 k-points): from 11 s (bands at 1,237 k-points) to 14 s (bands at 1,715 k-points) on 16 vCPUs (AMD EPYC), summing to 88 s.", "BoltzTraP2, band interpolation and Boltzmann transport, 4 runs (4 atoms, 3 bands): from 9 s (130 irreducible k-points) to 51 s (2,475 irreducible k-points) on 4 vCPUs (AMD EPYC), summing to 83 s.", "BoltzTraP2, band interpolation and Boltzmann transport (4 atoms, 3 bands, 6,860 irreducible k-points): 2.9 min on 32 vCPUs (AMD EPYC).", "Together these used 2.2 vCPU-hours."]}}